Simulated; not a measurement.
{"formula": "C16H14CuIN2S3", "space_group": "P-1", "property": "Bader charges", "method": {"name": "r²SCAN+rVV10, with Bader's analysis of the density", "program": "our DFT code", "known_error": "In our tests on over 100 crystals, our DFT code's and VASP's mean charges of an element differed by 0.01 e in the median, and by about 0.3 e at most, in perchlorates, where our DFT code's match a calculation with all the electrons."}, "notes": ["Sites are numbered by element in the order of the structure's list, and are given only where an element's atoms differ by 0.05 e or more.", "A Bader charge is not an oxidation state: in a salt it's usually smaller, and in an alloy it also counts how the atoms share the space.", "Our own script averages the atoms' charges, and gives any maximum of the density on a bond between two like atoms of a non-metal or metalloid to those atoms.", "The values leave out spin–orbit coupling.", "The remaining notes are on the crystal's structure and ground state.", "r²SCAN binds monovalent Cu in halides too weakly against divalent Cu and the metal, by 0.3 to 0.5 eV for each Cu atom in our tests against measurement. So it makes the real CuCl, CuBr and CuI unstable, and halides with less Cu too stable.", "r²SCAN+rVV10 puts Cu's and Ag's filled d levels too high, so such a compound's gap is typically 0.6 to 1.1 eV too narrow, and can close."], "structure": {"cell": {"a": 8.14, "b": 10.329, "c": 11.171, "alpha": 74.34, "beta": 73.54, "gamma": 80.7}, "sites": [["N", "2i", 0.1749, 0.2622, 0.142], ["N", "2i", 0.2238, 0.5531, 0.7588], ["H", "2i", -0.0113, 0.1347, 0.1721], ["H", "2i", 0.0637, 0.3458, 0.6554], ["H", "2i", 0.1681, 0.1654, 0.8462], ["H", "2i", 0.1716, 0.6912, 0.5993], ["H", "2i", 0.178, 0.9241, 0.2019], ["H", "2i", 0.2038, 0.1995, 0.389], ["H", "2i", 0.2233, 0.9912, 0.8933], ["H", "2i", 0.2817, 0.344, 0.6453], ["H", "2i", 0.3033, 0.847, 0.7118], ["H", "2i", 0.3045, 0.4079, 0.9031], ["H", "2i", 0.3835, 0.3682, 0.1121], ["H", "2i", 0.3866, 0.5945, 0.2076], ["H", "2i", 0.4069, 0.8285, 0.8727], ["H", "2i", 0.4726, 0.7042, 0.4749], ["Cu", "2i", 0.005, 0.421, 0.1198], ["C", "2i", 0.123, 0.138, 0.1658], ["C", "2i", 0.1928, 0.3227, 0.5972], ["C", "2i", 0.222, 0.1787, 0.5861], ["C", "2i", 0.2227, 0.1373, 0.4794], ["C", "2i", 0.23, 0.0203, 0.1815], ["C", "2i", 0.2522, 0.0676, 0.6889], ["C", "2i", 0.2575, 0.0816, 0.8172], ["C", "2i", 0.2772, 0.9466, 0.6545], ["C", "2i", 0.2736, 0.6304, 0.6397], ["C", "2i", 0.3424, 0.268, 0.1318], ["C", "2i", 0.348, 0.4727, 0.8084], ["C", "2i", 0.405, 0.0272, 0.1689], ["C", "2i", 0.4277, 0.4421, 0.3755], ["C", "2i", 0.4439, 0.6371, 0.5697], ["C", "2i", 0.46, 0.1555, 0.1432], ["C", "2i", 0.4799, 0.5285, 0.2539], ["S", "2i", 0.2073, 0.4465, 0.4464], ["S", "2i", 0.2621, 0.9664, 0.5014], ["S", "2i", 0.4653, 0.1249, 0.8197], ["I", "2i", 0.1339, 0.6532, 0.0545]], "relaxed_in": "r²SCAN+rVV10", "starting_structure": "a measured one from the Crystallography Open Database"}, "values": {"mean_charges_e": {"N": -1.33, "H": 0.08, "Cu": 0.57, "C": 0.06, "S": 0.19, "I": -0.57}, "charges_of_unlike_sites_e": {"C1": 0.51, "C2": -0.1, "C3": 0.01, "C4": -0.28, "C5": -0.01, "C6": 0.02, "C7": -0.1, "C8": -0.28, "C9": 0.53, "C10": 0.51, "C11": 0.51, "C12": -0.2, "C13": -0.2, "C14": -0.01, "C15": 0.0, "C16": -0.02, "S1": 0.14, "S2": 0.31, "S3": 0.12}, "mean_basin_volumes_Å3": {"N": 13.3, "H": 6.3, "Cu": 14.7, "C": 10.4, "S": 25.9, "I": 49.0}}, "ground_state": {"method": "r²SCAN+rVV10", "program": "our DFT code", "energy_above_hull_meV_per_atom": 220, "magnetic_order": "none"}, "notes_on_the_results": {"notes": ["The basins leave out 2% of the cell, where the density is under 0.001 electrons per bohr³.", "The remaining notes are on the crystal's structure and ground state.", "Its volume ends 6% smaller than in the measured structure from which it began. The calculation leaves out thermal and zero-point expansion."]}, "run_times": {"this_property": ["Our DFT code, r²SCAN+rVV10 single point with Bader charges (74 atoms, 60 k-points): 64 s on 16 vCPUs (AMD EPYC)."]}}